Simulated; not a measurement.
{"material": "A free film of monoclinic (P2₁/c) Hf0.5Zr0.5O2 with (001) faces, 6 layers of cations thick, in a 2×1 cell, at its crystal's own lattice, bare, doped with 1 × (2 Sm for Hf and 1 O vacancy) in the cell", "series": ["A free film of Hf0.5Zr0.5O2, 6 layers of cations thick, with 4 in each, at its crystal's own lattice, doped with 1 × (2 Sm for Hf and 1 O vacancy) in the cell. What changes is the phase and its face.", "A free film of monoclinic (P2₁/c) Hf0.5Zr0.5O2 with (001) faces, 6 layers of cations thick, in a 2×1 cell, at its crystal's own lattice, bare, doped with 1 × (a dopant's neutral group) in the cell. What changes is the dopant.", "A free film of a compound in the phase monoclinic (P2₁/c) with (001) faces, 6 layers of cations thick, in a 2×1 cell, at its crystal's own lattice, bare, doped with 1 × (2 Sm for the host's cation and 1 O vacancy) in the cell. What changes is the compound."], "method": "Plane-wave PAW DFT in VASP 6.6.1, with static nuclei and a 600 eV cutoff, on a neutral periodic film of Zr12Hf10Sm2O47 with 14 Å of vacuum and a dipole correction. It was cut from the crystal's r²SCAN+rVV10 structure (indexed on a cell of 5.109, 5.208 and 5.269 Å at 90.0°, 99.2° and 90.0°), with a face of 10.217 × 5.208 Å at 90.0°. Hf and Zr fill alternate planes, which cross the film. The 4f shell of Sm is held in the core. Energies are on a 1×2 k-mesh that is shifted off Γ. Levels are on a 1×2 one with Γ, which can miss a band's edge, and so are HSE06's energies, as differences from r²SCAN+rVV10's. One-shot HSE06 is HSE06's energy and levels on r²SCAN+rVV10's orbitals, without self-consistency. There is no vibrational energy, substrate or electrode. The cell has 24 cation sites, 4 in each layer, so the dopants aren't dilute. At each depth the learned potential PET-MAD, with an electrostatic term of ours, searched their sites and surroundings, from the undoped film's r²SCAN+rVV10 structure. The dopants stay in the named layers of cations, or for an anion beside them, and anything that only balances their charge may lie about a layer further. The middle is only 2 layers under a face's, so it isn't the bulk. It is both central layers, which dopants may share, so the sign of the vacuum's step there can depend on which the search took. A dopant may also take a Zr's place, and that Zr then takes a nearby Hf's in its layer. r²SCAN+rVV10 relaxed the lowest few, with every atom free and steps from PET-MAD, and the other functionals' values are single points on the lowest that keeps the phase, or failing that the lowest. For the solution energy the undoped film takes up 2 cations of bixbyite Sm2O3 and gives off 2 cations of monoclinic HfO2. By our own mark, a doped film keeps its phase if the bonds of the half of its cations that lie furthest from the dopants are, as vectors, within 0.16 Å of the undoped film's on average.", "known_errors": ["r²SCAN+rVV10's segregation energies, against 4 estimated from annealed surfaces (Y in ZrO2 and Al2O3, Ca in MgO and Mg in Al2O3): 143% off on average (our mark is 50%), and 3 are too large in size; 4 of 4 have the right sign. This missed our marks. Their trends across dopants, and the solution energies, are unchecked.", "The crystals' ionisation energies in HSE06, one-shot or self-consistent, against 9 from photoemission on oxides and GaN: 7% off on average (our mark is 10%), and 3 are too large in size; the changes between them are 71% off (mark 50%), and 24 of 27 go the right way. This missed our marks.", "A search with twice the effort, from another seed, found a lower form, by over 0.05 eV a cell, in 3 of 35 of the dopants' depths that keep their phase. The largest gain was 1.05 eV a cell, or 70% of their mean solution energy.", "In PBEsol, Quantum ESPRESSO's energies for each area differ from VASP's by 1.1% on average, in 82 of our bare films.", "On average over the 306 of our bare Hf0.5Zr0.5O2 films that had both, one-shot HSE06 differs from self-consistent HSE06 by 0.2% in the energy for each area, +0.05 eV (+0.6%) in the ionisation energy and +0.13 eV (+2.4%) in the gap.", "A dopant's own empty level may be further off. One-shot gaps are wider than self-consistent ones by 10% in TiO2, 32% in CeO2, and within 5% of them in our other compounds that had both.", "A doped film often has several nearly tied forms, and which is lowest can change the vacuum's step by 1 eV, or as much as its whole size."], "doubts": ["Some of these results are doubtful; see the notes after them."], "thickness_at_the_crystal's_density_nm": 1.56, "segregation_energy_eV_per_Sm": {"about": "The film's energy with the dopants there, over that with them in its middle.", "in the top layer": {"r²SCAN+rVV10": -0.831, "r²SCAN": -0.795, "PBEsol": -0.834, "LDA": -0.94, "one-shot HSE06": -0.823, "methods_agree_on_the_sign": "yes"}, "in the second layer": {"r²SCAN+rVV10": -0.692, "r²SCAN": -0.719, "PBEsol": -0.779, "LDA": -0.786, "one-shot HSE06": -0.83, "methods_agree_on_the_sign": "yes"}}, "about_the_edges": "Against the vacuum beside each face. The film's own edges are its last filled and first empty levels, wherever in the film they lie.", "the_undoped_film's_own_edges_eV": {"r²SCAN+rVV10": {"top": {"ionisation_energy": 7.33, "electron_affinity": 3.25}, "bottom": {"ionisation_energy": 7.81, "electron_affinity": 3.73}, "gap": 4.08}, "one-shot HSE06": {"top": {"ionisation_energy": 8.1, "electron_affinity": 2.8}, "bottom": {"ionisation_energy": 8.58, "electron_affinity": 3.28}, "gap": 5.3}}, "about_the_sites": "Coordinations are Hoppe's effective ones, with their weighted bond lengths, and charges are Bader's. A vacancy's place is the undoped film's O site that is left over when the others are paired with the doped film's anions. Those often move so that two or more sites share the vacancy, and another of them, a few Å away, could then as well have been given.", "with_the_dopants": {"in the top layer": {"search": "PET-MAD relaxed 805 starts, of which 0 left the phase, and r²SCAN+rVV10 relaxed 3. Of PET-MAD's starts, 9 came from the forms that like dopants or hosts take. The others ended +0.07 and +0.12 eV from this one.", "r²SCAN+rVV10_change_in_the_bonds_far_from_them_A": 0.03, "that_change_in_each_layer_from_the_top_A": [0.84, 0.25, 0.11, 0.06, 0.03, 0.01], "solution_energy_eV_per_Sm": {"r²SCAN+rVV10": -0.408, "r²SCAN": -0.306, "PBEsol": -0.369, "LDA": -0.549, "one-shot HSE06": -0.266, "methods_agree_on_the_sign": "yes"}, "change_from_the_undoped_film_in_the_top's_vacuum_over_the_bottom's_eV": {"PBEsol": -1.39, "LDA": -1.38}, "the_film's_own_edges_eV": {"r²SCAN+rVV10": {"top": {"ionisation_energy": 6.18, "electron_affinity": 2.08}, "bottom": {"ionisation_energy": 8.1, "electron_affinity": 4.0}, "gap": 4.1}, "one-shot HSE06": {"top": {"ionisation_energy": 6.93, "electron_affinity": 1.93}, "bottom": {"ionisation_energy": 8.85, "electron_affinity": 3.85}, "gap": 5.0}}, "r²SCAN+rVV10_sites": [{"what": "Sm", "depth_under_the_top_layer_A": 0.09, "coordination": 5.1, "bond_A": 2.306, "bader_charge_e": 2.12}, {"what": "Sm", "depth_under_the_top_layer_A": -0.47, "distances_to_those_before_A": [4.33], "coordination": 4.2, "bond_A": 2.247, "bader_charge_e": 2.09}, {"what": "O vacancy", "depth_under_the_top_layer_A": -0.76, "distances_to_those_before_A": [2.21, 2.5]}]}, "in the second layer": {"search": "PET-MAD relaxed 888 starts, of which 2 left the phase, and r²SCAN+rVV10 relaxed 5. Of PET-MAD's starts, 31 came from the forms that like dopants or hosts take. The others ended +1.55, +1.55, +1.59 and +1.68 eV from this one.", "r²SCAN+rVV10_change_in_the_bonds_far_from_them_A": 0.04, "that_change_in_each_layer_from_the_top_A": [0.93, 0.54, 0.14, 0.06, 0.03, 0.02], "solution_energy_eV_per_Sm": {"r²SCAN+rVV10": -0.269, "r²SCAN": -0.231, "PBEsol": -0.314, "LDA": -0.394, "one-shot HSE06": -0.273, "methods_agree_on_the_sign": "yes"}, "change_from_the_undoped_film_in_the_top's_vacuum_over_the_bottom's_eV": {"r²SCAN+rVV10": 0.04, "r²SCAN": 0.04, "PBEsol": 0.03, "LDA": 0.03}, "the_film's_own_edges_eV": {"r²SCAN+rVV10": {"top": {"ionisation_energy": 7.69, "electron_affinity": 3.33}, "bottom": {"ionisation_energy": 8.13, "electron_affinity": 3.77}, "gap": 4.36}, "one-shot HSE06": {"top": {"ionisation_energy": 8.44, "electron_affinity": 2.91}, "bottom": {"ionisation_energy": 8.88, "electron_affinity": 3.35}, "gap": 5.53}}, "r²SCAN+rVV10_sites": [{"what": "Sm", "depth_under_the_top_layer_A": 2.43, "coordination": 6.6, "bond_A": 2.378, "bader_charge_e": 2.2}, {"what": "Sm", "depth_under_the_top_layer_A": 2.41, "distances_to_those_before_A": [4.7], "coordination": 5.7, "bond_A": 2.323, "bader_charge_e": 2.14}, {"what": "O vacancy", "depth_under_the_top_layer_A": 1.1, "distances_to_those_before_A": [4.11, 2.3]}]}, "in the middle": {"search": "PET-MAD relaxed 828 starts, of which 304 left the phase, and r²SCAN+rVV10 relaxed 5. Of PET-MAD's starts, 31 came from the forms that like dopants or hosts take. The others ended +0.24, +0.24, +0.36 and +0.36 eV from this one.", "r²SCAN+rVV10_change_in_the_bonds_far_from_them_A": 0.15, "that_change_in_each_layer_from_the_top_A": [0.06, 0.09, 0.21, 0.56, 0.51, 0.31], "solution_energy_eV_per_Sm": {"r²SCAN+rVV10": 0.423, "r²SCAN": 0.488, "PBEsol": 0.465, "LDA": 0.391, "one-shot HSE06": 0.557, "methods_agree_on_the_sign": "yes"}, "change_from_the_undoped_film_in_the_top's_vacuum_over_the_bottom's_eV": {"PBEsol": 0.53, "LDA": 0.53}, "the_film's_own_edges_eV": {"r²SCAN+rVV10": {"top": {"ionisation_energy": 7.36, "electron_affinity": 4.07}, "bottom": {"ionisation_energy": 7.25, "electron_affinity": 3.96}, "gap": 3.29}, "one-shot HSE06": {"top": {"ionisation_energy": 8.13, "electron_affinity": 3.63}, "bottom": {"ionisation_energy": 8.02, "electron_affinity": 3.52}, "gap": 4.5}}, "r²SCAN+rVV10_sites": [{"what": "Sm", "depth_under_the_top_layer_A": 7.91, "coordination": 7.3, "bond_A": 2.384, "bader_charge_e": 2.16}, {"what": "Sm", "depth_under_the_top_layer_A": 8.14, "distances_to_those_before_A": [4.86], "coordination": 6.2, "bond_A": 2.345, "bader_charge_e": 2.15}, {"what": "O vacancy", "depth_under_the_top_layer_A": 9.33, "distances_to_those_before_A": [4.24, 2.14]}]}}, "r²SCAN+rVV10_structure_with_the_dopants_in_the_top_layer": {"cell_A": [[10.217, 0.0, 0.0], [0.0, 5.208, 0.0], [0.0, 0.0, 29.5]], "fractional_positions": {"O": "0.1713 0.5971 0.7622; 0.6930 0.0981 0.7533; 0.0170 0.1045 0.7319; 0.8819 0.6112 0.7135; 0.4185 0.6835 0.7083; 0.2298 0.2521 0.6801; 0.1788 0.7584 0.6720; 0.7498 0.2485 0.6687; 0.6957 0.7736 0.6672; 0.5018 0.2959 0.6571; 0.0089 0.3617 0.6432; 0.9477 0.8707 0.6194; 0.4626 0.8156 0.6129; 0.2777 0.2713 0.5921; 0.7731 0.2730 0.5849; 0.2266 0.7568 0.5844; 0.7294 0.7587 0.5787; 0.5401 0.2036 0.5624; 0.0542 0.1696 0.5596; 0.9959 0.6708 0.5269; 0.5031 0.6999 0.5215; 0.3163 0.2523 0.5025; 0.8159 0.2487 0.4997; 0.2674 0.7641 0.4949; 0.7731 0.7634 0.4904; 0.0884 0.3271 0.4738; 0.5832 0.3136 0.4729; 0.0457 0.8228 0.4325; 0.5546 0.8054 0.4302; 0.3573 0.2600 0.4140; 0.8561 0.2705 0.4130; 0.3124 0.7512 0.4066; 0.8159 0.7635 0.4005; 0.1210 0.2118 0.3865; 0.6204 0.2304 0.3842; 0.1197 0.7433 0.3365; 0.6168 0.7877 0.3326; 0.8887 0.2644 0.3282; 0.3736 0.1901 0.3262; 0.3764 0.6995 0.3221; 0.8722 0.7698 0.3109; 0.1587 0.2941 0.2947; 0.6533 0.3435 0.2922; 0.1024 0.7941 0.2462; 0.3894 0.8524 0.2414; 0.6695 0.8394 0.2397; 0.8999 0.2894 0.2378", "Sm": "0.2641 0.9381 0.7350; 0.6111 0.4729 0.7160", "Zr": "0.8320 0.9964 0.7140; 0.0694 0.4641 0.7117; 0.3451 0.5443 0.6444; 0.8391 0.5483 0.6318; 0.3796 0.9662 0.5507; 0.8847 0.9741 0.5476; 0.4231 0.5518 0.4604; 0.9268 0.5454 0.4593; 0.4673 0.9638 0.3714; 0.9720 0.9696 0.3690; 0.0076 0.5212 0.2765; 0.5332 0.6581 0.2720", "Hf": "0.1266 0.0552 0.6251; 0.6221 0.0524 0.6217; 0.1668 0.4669 0.5370; 0.6638 0.4679 0.5324; 0.2065 0.0514 0.4471; 0.7087 0.0557 0.4442; 0.2532 0.4506 0.3573; 0.7410 0.4883 0.3553; 0.2472 0.9403 0.2835; 0.7840 0.0748 0.2733"}}, "notes_on_the_results": {"doubts": ["With the host's own atoms put back, the film with the dopants in the second layer relaxes in PET-MAD to 0.72 eV over the undoped film, so its values probably include a lasting rearrangement of the host.", "With the dopants in the middle, the bonds of a face's layer change by 0.31 Å, though the film passes our mark, so the values that count from it include that rearrangement."]}, "run_times": ["a crystal's r²SCAN+rVV10 relaxation in VASP, with steps from PET-MAD, 7 runs (12 to 24 atoms): 246 to 776 s each on 16 vCPUs (AMD EPYC, Intel Xeon).", "a search of the faces with the learned potential PET-MAD, 4 runs (36 to 72 atoms): 219 to 600 s each on 16 vCPUs (AMD EPYC, Intel Xeon).", "a film's r²SCAN+rVV10 relaxation in VASP, with steps from PET-MAD, 21 runs (36 to 72 atoms): 637 to 2,311 s each on 16 vCPUs (AMD EPYC, Intel Xeon).", "a search of the dopants' sites with the learned potential PET-MAD, 12 runs (71 atoms): 272 to 596 s each on 32 vCPUs (AMD EPYC, Intel Xeon).", "a search of the dopants' sites with the learned potential PET-MAD, 14 runs (71 atoms): 15 to 121 s each on 8 vCPUs (AMD EPYC, Intel Xeon).", "a film's single points in VASP, in r²SCAN+rVV10, r²SCAN, PBEsol and the LDA, with Bader's charges by critic2, 4 runs (71 to 72 atoms): 1,258 to 2,049 s each on 16 vCPUs (AMD EPYC).", "a film's one-shot HSE06 single point in VASP, after one in r²SCAN+rVV10, 4 runs (71 to 72 atoms): 928 to 1,168 s each on 16 vCPUs (AMD EPYC).", "a crystal's single points in VASP, in r²SCAN+rVV10, r²SCAN, PBEsol and the LDA, with Bader's charges by critic2 (24 atoms): 379 s on 8 vCPUs (AMD EPYC).", "a crystal's one-shot HSE06 single point in VASP, after one in r²SCAN+rVV10, 2 runs (24 to 40 atoms): 148 to 706 s each on 16 vCPUs (AMD EPYC, Intel Xeon).", "a crystal's r²SCAN+rVV10 relaxation in VASP, with steps from PET-MAD (40 atoms): 1,708 s on 32 vCPUs (AMD EPYC).", "a crystal's single points in VASP, in r²SCAN+rVV10, r²SCAN, PBEsol and the LDA, with Bader's charges by critic2 (40 atoms): 703 s on 32 vCPUs (Intel Xeon).", "a crystal's single points in VASP, in r²SCAN+rVV10, r²SCAN, PBEsol and the LDA, with Bader's charges by critic2 (12 atoms): 176 s on 16 vCPUs (AMD EPYC).", "a crystal's one-shot HSE06 single point in VASP, after one in r²SCAN+rVV10 (12 atoms): 135 s on 8 vCPUs (AMD EPYC)."]}